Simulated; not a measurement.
{"formula": "ZrCuGeP", "space_group": "P4/nmm", "property": "surface energy and work function", "of": {"face": "(1 0 0)", "termination": "ZrCuGeP, with ZrCuGeP at 1.82 Å beneath it as cut"}, "method": {"name": "r²SCAN on a slab", "program": "dft", "known_error": "In our r²SCAN tests, work functions were 0.2 eV too low on average and up to 0.7 (37 faces of 16 crystals), and five elements' mean surface energies within 21% of measurement; compounds' are untested."}, "notes": ["The surface stress is rough: in our test on one face of a metal, it went from 0.8 to 1.9 N/m with the mesh and the thickness.", "The cut breaks 11.6 Zr–P (2.74 Å), 5.8 Cu–Cu (2.57 Å), 5.8 Cu–P (2.41 Å), 5.8 Ge–Ge (2.57 Å), 5.8 Zr–Cu (3.12 Å), 5.8 Zr–Ge (2.87 Å) and 5.8 Zr–Zr (3.64 Å) bonds per nm², for the two new faces together.", "The slab is bare and stoichiometric. A learned potential (PET-OMat) chose its cut and starting positions, from which r²SCAN relaxed it. A reconstruction may have been missed, and no other thickness was tried."], "values": {"surface_energy_J_per_m2": 1.67, "work_function_eV": 4.6, "tensile_surface_stress_averaged_over_directions_N_per_m": 0.8, "outer_atoms_move_out_from_slab_middle_A": {"Zr": -0.25, "Cu": -0.21, "Ge": 0.13, "P": 0.01}}, "structure": {"origin_choice": 2, "cell": {"a": 3.636, "c": 9.502}, "sites": [["Zr", "2c", 0.25, 0.25, 0.2665], ["Cu", "2a", 0.75, 0.25, 0], ["Ge", "2b", 0.75, 0.25, 0.5], ["P", "2c", 0.25, 0.25, 0.8331]], "relaxed_in": "r²SCAN", "starting_structure": "a calculated one from the Alexandria database", "slab": {"atoms": 24, "thickness_A": 10.9, "surface_cell": {"a": 3.64, "b": 9.5, "gamma": 90.0}}}, "ground_state": {"method": "r²SCAN", "program": "dft", "energy_above_hull_meV_per_atom": 22, "magnetic_order": "none"}, "run_times": {"this_property": ["The learned potential PET-OMat, first guess at the structure, which DFT may not use (8 atoms): 7 s on 4 vCPUs (AMD EPYC).", "The learned potential PET-OMat, screening and relaxations of candidate slabs, 3 runs (at most 112 atoms): from 29 s (1 face) to 3.0 min (12 faces) on 16 vCPUs (AMD EPYC), summing to 4.0 min.", "r²SCAN relaxation in a fixed cell, 3 runs (cell with vacuum): from 28 s (24 atoms, 40 k-points, 6 steps) to 53 s (40 atoms, 32 k-points, 5 steps) on 16 vCPUs, summing to 1.9 min.", "r²SCAN single point, 2 runs (cell with vacuum): 22 s (24 atoms, 90 k-points) and 65 s (40 atoms, 55 k-points) on 16 vCPUs (AMD EPYC).", "r²SCAN single point, 4 runs: from 18 s (8 atoms, 1,575 k-points) to 84 s (8 atoms, 1,595 k-points) on 4 vCPUs, summing to 3.9 min.", "Together these used 2.2 vCPU-hours.", "These runs were for 3 cuts of its faces together."]}}